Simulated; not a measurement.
{"title": "Se in place of As, by its depth in GaAs(001)-β2(2×4)", "sort": "surface segregation", "process": "epitaxy on GaAs from the vapour, or its doping, pretreatment or contamination", "equation": "Se (deep) + As (shallow) → Se (shallow) + As (deep)", "surface": "GaAs(001)-β2(2×4): two As dimers on top and one in a trench. It is clean.", "series": [{"series": "surface segregation, as the dopant changes (its sublattice: anion sites; crystal: GaAs; face: (001)-β2(2×4); cover: none)", "what_changes": "the dopant", "here": "Se"}, {"series": "surface segregation, as the face changes (dopant: Se; its sublattice: anion sites; crystal: GaAs; cover: none)", "what_changes": "the face", "here": "(001)-β2(2×4)"}], "method": {"slab": "The slab has 11 atomic layers, and was built at the bulk's r²SCAN+rVV10 lattice constants. Its lowest two layers are held, as is the underside's ending of H on three dangling bonds in four. The top's reconstruction and cover were chosen, and weren't tested against others. The dopant was relaxed from the lattice's sites, and from those with four neighbours in the lattice also with one bond stretched. No other form, such as an interstitial, was searched for. For this record DFT relaxed all but the 56 held atoms of the slab's 188 (Ga₇₆As₈₇H₂₄Se), in a periodic cell of 15.97 by 15.97 Å at 90° (2.55 nm²) that is 27.5 Å high.", "dft": "Plane-wave PAW DFT in our DFT code, with a cutoff of 510 eV (around which the plane waves fade out), the single k-point (0.25, 0.25), Gaussian smearing of 0.02 eV and a dipole correction. Structures were converged on r²SCAN+rVV10's own forces, to 0.03 eV/Å unless a doubt says otherwise, by our optimiser, in which a learned potential only chooses the next point. Each energy is then a single point with a search for lower electronic states, magnetic ones included. The values in HSE06-D3(BJ), rev-vdW-DF2 and RPBE are such single points on r²SCAN+rVV10's structures, and not those methods' own minima or saddles. RPBE has no dispersion term, so can put a state that dispersion binds, as it does a large adsorbed molecule, far too high.", "search": "Each slab was relaxed by DFT from the built lattice, with no search for rebuilt forms, so a lower form may exist.", "warnings": "The optimiser's points go through the program's interface for dynamics, which can warn of a trajectory's energy whenever the search jumps to an unrelated structure. A real change of electronic state at a given structure shows against its single point, and is then listed as a doubt."}, "known_errors": ["This sort of step missed our check against measurements. Against 6 measured segregation enthalpies on Si(001) and Ge(001), r²SCAN+rVV10 was off by 0.29 eV on average (53% of their mean size), and too low in 4. On the same structures the error was 0.30 eV (53%) in HSE06-D3(BJ), 0.26 eV (47%) in rev-vdW-DF2, 0.28 eV (51%) in RPBE. Of 9 differences over 0.3 eV between those cases, r²SCAN+rVV10 had the right sign in 8, and was off by 0.39 eV (72%) on average. The references are all one laboratory's, from growth that may not have reached equilibrium, and no compound was checked.", "On our structures, mostly of non-metals, VASP's single points repeated 133 of r²SCAN+rVV10's barriers to 0.008 eV on average (1% of their mean size), and 159 reaction energies to 0.012 eV (1%). A finer k-mesh moved such values by under 0.01 eV on average (under 1%), and by 0.17 eV at most.", "Segregation energies can depend more on the k-mesh than that average, where the dopant gives a carrier. A dopant can also give its carrier to the surface's own states, and its energy then needn't have levelled off by the deep reference's layer.", "Energies are electronic ones, extrapolated to no smearing, with no zero-point, thermal or entropy terms and no spin–orbit coupling. They hold for this slab and coverage, and the slab's size wasn't varied for this case."], "doubts": ["Some of these results are doubtful; see the notes after them."], "values": [{"quantity": "segregation energy to the top atomic layer", "definition": "The neutral slab's energy with the Se atom there, less that with it in the seventh atomic layer, so it's negative where the shallower site is favoured. There is one Se atom to 255 Å² of the face, so neither state is the dilute bulk's. Where a layer has several such sites, the lowest counts.", "eV": {"r²SCAN+rVV10": -0.57, "HSE06-D3(BJ)": -0.66, "rev-vdW-DF2": -0.43, "RPBE": -0.39}, "agreement": "The slab's 3 methods with dispersion agree on the sign, and span 0.23 eV, or 40% of r²SCAN+rVV10's value. RPBE, without dispersion, has the same sign as r²SCAN+rVV10."}, {"quantity": "segregation energy to the third atomic layer (a fourfold site)", "definition": "As for the value before, at this site.", "eV": {"r²SCAN+rVV10": -0.37, "HSE06-D3(BJ)": -0.4, "rev-vdW-DF2": -0.32, "RPBE": -0.3}, "agreement": "The slab's 3 methods with dispersion agree on the sign, and span 0.08 eV, or 22% of r²SCAN+rVV10's value. RPBE, without dispersion, has the same sign as r²SCAN+rVV10."}, {"quantity": "segregation energy to the third atomic layer (a threefold site next to one anion)", "definition": "As for the value before, at this site.", "eV": {"r²SCAN+rVV10": -0.98, "HSE06-D3(BJ)": -1.07, "rev-vdW-DF2": -0.65, "RPBE": -0.65}, "agreement": "The slab's 3 methods with dispersion agree on the sign, and span 0.42 eV, or 43% of r²SCAN+rVV10's value. RPBE, without dispersion, has the same sign as r²SCAN+rVV10."}, {"quantity": "segregation energy to the fifth atomic layer", "definition": "As for the value before, at this site.", "eV": {"r²SCAN+rVV10": -0.21, "HSE06-D3(BJ)": -0.22, "rev-vdW-DF2": -0.18, "RPBE": -0.18}, "agreement": "The slab's 3 methods with dispersion agree on the sign, and span 0.04 eV, or 19% of r²SCAN+rVV10's value. RPBE, without dispersion, has the same sign as r²SCAN+rVV10."}], "states": {"about": "All of these are r²SCAN+rVV10's, unless a key names another method. An atom's number is its place in the cell, and a bonded neighbour is any atom within about 1.3 times the sum of the covalent radii, which at a saddle can be a mere contact. Bader's charges are left out where their basins were doubtful, and on a slab with covalent bonds between like atoms, where their signs can mislead. Löwdin's are on another scale, and are too positive by the electrons that their orbitals miss, as their mean shows. Atoms' moments are Hirshfeld's. A slab's gap and edges are those of the whole thin slab at its k-points, surface states and underside included, so they aren't the material's own. Those points omit Γ, so they can overstate even the slab's gap, and serve only to compare states. The dipole is the whole cell's, and is positive where its positive end is on top.", "each": [{"state": "Se in the top atomic layer", "formula": "Ga₇₆As₈₇H₂₄Se", "forms_relaxed_by_dft": 2, "bonded_neighbours_Å": {"Se4": "As6 2.48, Ga13 2.53, Ga14 2.55"}, "loewdin_charges_e": {"Se4": -0.01, "mean of all atoms": 0.03}, "moments_muB": {"cell": 1.0, "Ga14": 0.48}, "gap_eV": {"r²SCAN+rVV10": 0.87, "HSE06-D3(BJ)": 1.15}, "band_edges_from_the_vacuum_eV": {"r²SCAN+rVV10": {"highest_filled": -4.94, "lowest_empty": -4.07}, "HSE06-D3(BJ)": {"highest_filled": -5.03, "lowest_empty": -3.88}}, "dipole_e_Å": -0.76, "positions_Å": "Se4 7.98 6.80 21.08; As6 7.99 9.27 21.22; Ga13 5.98 6.21 19.65; Ga14 10.07 6.12 19.78"}, {"state": "Se in the third atomic layer (a fourfold site)", "formula": "Ga₇₆As₈₇H₂₄Se", "forms_relaxed_by_dft": 8, "bonded_neighbours_Å": {"Se30": "Ga47 2.50, Ga46 2.51, Ga16 2.53, Ga13 2.54"}, "loewdin_charges_e": {"Se30": 0.0, "mean of all atoms": 0.03}, "moments_muB": {"cell": 1.0, "Ga12": 0.45}, "gap_eV": {"r²SCAN+rVV10": 0.69, "HSE06-D3(BJ)": 0.93}, "band_edges_from_the_vacuum_eV": {"r²SCAN+rVV10": {"highest_filled": -4.59, "lowest_empty": -3.9}, "HSE06-D3(BJ)": {"highest_filled": -4.62, "lowest_empty": -3.69}}, "dipole_e_Å": -0.9, "positions_Å": "Ga13 6.02 6.15 19.81; Ga16 6.07 9.83 19.79; Se30 6.07 7.99 18.06; Ga46 3.94 7.97 16.73; Ga47 8.15 7.99 16.68"}, {"state": "Se in the third atomic layer (a threefold site next to one anion)", "formula": "Ga₇₆As₈₇H₂₄Se", "forms_relaxed_by_dft": 2, "bonded_neighbours_Å": {"Se32": "Ga48 2.37, Ga45 2.37"}, "loewdin_charges_e": {"Se32": -0.23, "mean of all atoms": 0.03}, "moments_muB": {"cell": 1.0, "As36": 0.72}, "gap_eV": {"r²SCAN+rVV10": 1.09, "HSE06-D3(BJ)": 1.56}, "band_edges_from_the_vacuum_eV": {"r²SCAN+rVV10": {"highest_filled": -5.37, "lowest_empty": -4.28}, "HSE06-D3(BJ)": {"highest_filled": -5.57, "lowest_empty": -4.01}}, "dipole_e_Å": -0.85, "positions_Å": "Se32 14.06 8.07 18.38; Ga45 15.84 7.99 16.81; Ga48 12.27 7.99 16.82"}, {"state": "Se in the fifth atomic layer", "formula": "Ga₇₆As₈₇H₂₄Se", "forms_relaxed_by_dft": 8, "bonded_neighbours_Å": {"Se64": "Ga79 2.50, Ga48 2.52, Ga80 2.54, Ga52 2.57"}, "loewdin_charges_e": {"Se64": 0.01, "mean of all atoms": 0.03}, "moments_muB": {"cell": 1.0, "Ga20": 0.44}, "gap_eV": {"r²SCAN+rVV10": 0.66, "HSE06-D3(BJ)": 0.89}, "band_edges_from_the_vacuum_eV": {"r²SCAN+rVV10": {"highest_filled": -4.6, "lowest_empty": -3.95}, "HSE06-D3(BJ)": {"highest_filled": -4.63, "lowest_empty": -3.74}}, "dipole_e_Å": -1.13, "positions_Å": "Ga48 12.29 8.03 16.87; Ga52 12.15 11.92 17.09; Se64 12.02 10.03 15.35; Ga79 9.95 10.00 13.94; Ga80 14.14 10.03 13.96"}, {"state": "Se in the seventh atomic layer", "formula": "Ga₇₆As₈₇H₂₄Se", "forms_relaxed_by_dft": 12, "bonded_neighbours_Å": {"Se92": "Ga105 2.54, Ga72 2.55, Ga108 2.55, Ga76 2.56"}, "loewdin_charges_e": {"Se92": 0.01, "mean of all atoms": 0.03}, "moments_muB": {"cell": 1.0, "Ga18": 0.44}, "gap_eV": {"r²SCAN+rVV10": 0.59, "HSE06-D3(BJ)": 0.8}, "band_edges_from_the_vacuum_eV": {"r²SCAN+rVV10": {"highest_filled": -4.58, "lowest_empty": -3.99}, "HSE06-D3(BJ)": {"highest_filled": -4.59, "lowest_empty": -3.79}}, "dipole_e_Å": -1.32, "positions_Å": "Ga72 14.06 1.96 14.10; Ga76 14.06 6.03 14.16; Se92 14.04 4.01 12.59; Ga105 16.16 4.00 11.19; Ga108 11.95 4.00 11.12"}]}, "notes_on_the_results": {"doubts": ["As DFT relaxed the state “Se in the third atomic layer (a fourfold site)”, Ga13–Se30 formed.", "As DFT relaxed the state “Se in the third atomic layer (a threefold site next to one anion)”, Se32–As36 parted.", "The slab is bonded otherwise in the state “Se in the third atomic layer (a threefold site next to one anion)” than in “Se in the seventh atomic layer” (Se32–As36 parted), so the energy between them includes that rebuilding.", "In the deep reference an unpaired carrier is trapped on Ga18, 10.2 Å from the dopant. So that is no neutral dopant in the bulk, and each value depends on the reference's depth, through the two charges' attraction."]}, "run_times": ["r²SCAN+rVV10 relaxation in our DFT code, with the learned potential PET-MAD choosing the steps, 32 runs (188 atoms): 1,245 to 6,387 s each on 32 vCPUs (AMD EPYC, Intel Xeon).", "r²SCAN+rVV10 single point in our DFT code, with a search for lower electronic states, 32 runs (188 atoms): 248 to 2,050 s each on 32 vCPUs (AMD EPYC, Intel Xeon).", "rev-vdW-DF2 single point in our DFT code, with a search for lower electronic states, 5 runs (188 atoms): 240 to 556 s each on 32 vCPUs (AMD EPYC, Intel Xeon).", "RPBE single point in our DFT code, with a search for lower electronic states, 5 runs (188 atoms): 231 to 307 s each on 32 vCPUs (AMD EPYC).", "HSE06-D3(BJ) single point in our DFT code, with a search for lower electronic states, 5 runs (188 atoms): 62 to 74 s each on one H100."]}